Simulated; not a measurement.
{"formula": "RbSmSe2", "space_group": "R-3m", "property": "refractive index and optical absorption", "method": {"name": "r²SCAN+rVV10 by independent particles, moved to HSE06's gap, without excitons, local fields, phonons or spin–orbit coupling", "program": "our DFT code"}, "notes": ["The 4f electrons of Sm are held in the core, so every transition from or to them is missing, and the real crystal can absorb light below these onsets.", "The onsets share the error of HSE06's gap. In our tests on six semiconductors with 4f electrons in the core, HSE06's gap was narrower than the measured one, mostly an edge of absorption, by 0.35 eV on average and by up to 0.6.", "Coordinates of k are in the reciprocal axes of the conventional cell.", "The remaining notes are on the crystal's structure and ground state.", "Sm is calculated as trivalent, with its 4f electrons held in the core, so their moment and levels are left out. Its PAW file is pslibrary's, regenerated with an added f projector that was set by agreement with VASP.", "The gap in r²SCAN+rVV10 is usually too narrow, but the 4f levels that are left out, above all Pr's and Tb's, can really lie inside a wide gap, and make the real one narrower still."], "values": {"refractive_index_at_long_wavelengths": 2.27, "electronic_permittivity": 5.15, "refractive_index_at_589_nm": 2.42, "refractive_index_at_589_nm_by_polarisation": {"across c": 2.47, "along c": 2.31}, "birefringence_at_long_wavelengths": 0.116, "birefringence_at_589_nm": 0.161, "abbe_number": 11, "onset_of_direct_absorption_at_1_per_μm_eV": 3.35, "onset_above_band_gap_eV": 0.69, "onset_of_direct_absorption_at_10_per_μm_eV": 3.44, "direct_absorption_at_589_nm_per_μm": 0, "efficiency_of_an_ideal_solar_cell_0.5_μm_thick_by_direct_absorption_percent": 1.5}, "structure": {"cell": {"a": 4.277, "c": 23.718}, "sites": [["Rb", "3a", 0, 0, 0], ["Sm", "3b", 0, 0, 0.5], ["Se", "6c", 0, 0, 0.2337]], "relaxed_in": "r²SCAN+rVV10", "starting_structure": "a measured one from the Crystallography Open Database"}, "ground_state": {"method": "r²SCAN+rVV10", "program": "our DFT code", "energy_above_hull_meV_per_atom": 0, "magnetic_order_without_4f_moments": "none"}, "notes_on_the_results": {"notes": ["Every transition is moved up by 0.55 eV, which makes the least direct gap 3.35 eV, as in HSE06. The band gap in HSE06 is 2.65 eV, and without phonons nothing is absorbed between the two.", "The transition across r²SCAN+rVV10's least direct gap, at the zone-boundary point k = (0, 0.5, 1), is allowed: its Kane energy 2|p|²/m is 2.01 eV, as a mean over polarisations (3.0 across c and 0.00 along c). Another strong transition lies only 0.07 eV higher, and isn't counted.", "The polarisations' onsets lie close together: their spread, from where one reaches 1 per μm to where all do, is 0.05 eV.", "Up to 10 eV, the mean ε₂, smoothed, has peaks of 8.2 at 4.0 eV and 8.4 at 6.7 eV.", "Sunlight (AM1.5G) offers 4.5 mA/cm² above the band gap of 2.65 eV, of which a film 500 nm thick on a mirror, with no reflection at its front, absorbs 0.7 by direct transitions. With only the radiative loss of a perfect absorber with that gap, a film's efficiency would be 1.5%. With so indirect a gap a real film also absorbs with a phonon's help, as silicon does, and could be far more efficient."], "on_the_method": {"known_error": "We have no test with 4f electrons held in the core, and in our tests on 54 other crystals with direct gaps over 1.2 eV, it missed the refractive index measured below the gap by 3% on average."}}, "run_times": {"this_property": ["Our DFT code, HSE06 single point with band energies (4 atoms, 81 k-points, bands at 3 k-points): 32 s on 16 vCPUs (AMD EPYC).", "Our DFT code, r²SCAN+rVV10 single point with independent-particle optics, 2 runs (4 atoms, 196 k-points): 11 s (1 k-point for the optics, 15 empty bands) and 2.0 min (28 empty bands) on 4 vCPUs (AMD EPYC).", "Together these used 17 vCPU-minutes."]}}